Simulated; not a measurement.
{"formula": "Ti3Pd5", "space_group": "P4/mmm", "property": "pair of antisites", "of": {"defect": "Pd and Ti on each other's sites", "charge": 0}, "method": {"name": "r²SCAN supercell, relaxed in a fixed cell", "program": "dft", "known_error": "It wasn't checked against measurement; in seven tests a larger cell changed it by up to 0.34 eV, and may change it by more where the two atoms aren't neighbours or leave their sites."}, "notes": ["Two nearby atoms of unlike elements, from among Pd and Ti, were exchanged in a supercell of 64 atoms that repeats every 9.3 Å, and all atoms were relaxed in the fixed cell.", "An element's sites are numbered in the order in which the structure lists them."], "structure": {"cell": {"a": 3.279, "c": 11.428}, "sites": [["Ti", "1a", 0, 0, 0], ["Ti", "2h", 0.5, 0.5, 0.3629], ["Pd", "1b", 0, 0, 0.5], ["Pd", "2g", 0, 0, 0.2576], ["Pd", "2h", 0.5, 0.5, 0.1196]], "relaxed_in": "r²SCAN", "starting_structure": "a calculated one from the Materials Project"}, "values": {"energy_to_exchange_two_nearby_atoms_eV": 0.74}, "ground_state": {"method": "r²SCAN", "program": "dft", "energy_above_hull_meV_per_atom": 0, "magnetic_order": "none"}, "notes_on_the_results": {"notes": ["The cheapest pair is Pd2–Ti2 (2.61 Å), whose exchange takes 0.74 eV.", "The mean distance to the atoms that were nearest to each site goes from 2.71 to 2.76 Å with Ti on Pd2's site and from 2.71 to 2.82 Å with Pd on Ti2's site. The distances that shorten by 0.4 Å or more, to under 3.6 Å, are 1 Pd–Ti from 3.13 to 2.68 Å, 4 Pd–Ti from 3.28 to 2.84 Å and 2 Pd–Pd from 3.28 to 2.84 Å. One Ti atom moves by 0.6 Å.", "The exchanged atoms' moments: Ti +0.6 μB, against +0.0 on its own site. Each is counted in a sphere whose size follows the atom's shortest bond, so part of a change can come from that. It has a moment of 2.52 μB.", "The swap is set against the supercell relaxed without it, which lies 0.11 eV under the undistorted crystal. A learned potential (PET-OMat) gave DFT its first guesses. It finds the crystal itself ready to distort, as DFT does, so it didn't look for other minima, and one may be lower. Also relaxed: Pd3–Ti2 (2.78 Å), 0.15 eV higher; Pd1–Ti2 (2.80 Å), 0.63 eV higher; Pd3–Ti1 (2.69 Å), 0.90 eV higher. Further pairs were relaxed only with that potential, which puts Pd2–Ti1 (2.94 Å) and Pd1–Ti1 (5.71 Å) higher, though it can misrank them."]}, "run_times": {"this_property": ["The learned potential PET-OMat, relaxations of a supercell with an antisite pair (64 atoms, 6 defect positions): 44 s on 16 vCPUs (AMD EPYC).", "r²SCAN relaxation in a fixed cell, 8 runs (64 atoms, 3×3×3 k-mesh): from 3.8 min (4 steps) to 31 min (spin-polarised, 5 steps) on 16 vCPUs (AMD EPYC), summing to 2.1 h.", "r²SCAN single point, 6 runs (64 atoms): from 6.7 min (3×3×3 k-mesh, spin-polarised) to 33 min (150 k-points) on 16 vCPUs, summing to 75 min.", "r²SCAN single point, 2 runs (8 atoms): 5 s (216 k-points) and 18 s (1,200 k-points) on 4 vCPUs (AMD EPYC).", "r²SCAN single point (64 atoms, 150 k-points, spin-polarised): 30 min on 32 vCPUs (Intel Xeon).", "Together these used 70 vCPU-hours.", "Its runs, timed or not, include those on the perfect crystal."]}}